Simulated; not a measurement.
{"formula": "Co2Sn3", "space_group": "P6_3/mmc", "property": "magnetic moments under pressure", "method": {"name": "r²SCAN, from cells of slightly less and more volume with the shape and atoms relaxed, at 0 K", "program": "dft", "known_error": "In our tests of r²SCAN on three strongly magnetic metals, the net moment's fall with pressure was within 12% of the measured one in two of them, but three times too small in YFe₂, and in 29 crystals whose d ln m/d ln V was 1 or more, another meta-GGA found no magnetic order in half, and typically differed by a factor of two in the rest."}, "notes": ["The values leave out spin–orbit coupling.", "The remaining notes are on the crystal's structure and ground state.", "r²SCAN puts the magnetic metals Cr, Fe and Co too low in energy beside many of their compounds, so one that has been made can seem unstable, most of all where that element is among its competing phases. r²SCAN puts grey tin, the reference for Sn, about 0.1 eV per atom too far below white tin, the metal (against the real difference in Mehl et al., arXiv:2010.07168). So a metal's formation energy can be about 0.1 eV too high for each Sn atom, as our fit to measured intermetallics also finds, with a wide scatter. That changes its energy above the hull only where elemental Sn is a competing phase.", "r²SCAN can give a metal moments that are too large, or that the real one lacks, and can choose the wrong order."], "values": {"log_moment_slope_with_log_volume": 2.3, "hydrostatic_bulk_modulus_GPa": 94.2}, "structure": {"cell": {"a": 4.19, "c": 12.395}, "sites": [["Co", "4f", "1/3", "2/3", 0.1556], ["Sn", "2b", 0, 0, 0.25], ["Sn", "4f", "1/3", "2/3", 0.5701]], "relaxed_in": "r²SCAN", "starting_structure": "a calculated one from the Alexandria database"}, "ground_state": {"method": "r²SCAN", "program": "dft", "energy_above_hull_meV_per_atom": 89, "magnetic_order": "antiferromagnetic"}, "notes_on_the_results": {"notes": ["With 2% less and more volume (steps of 0.02 in ln V), and the shape and atoms relaxed, in the same magnetic order, the pressure changes by +1.99 and −1.78 GPa, which is a bulk modulus of 94.2 GPa. Each 1% of volume changes a by 0.36% and c by 0.27%.", "The integral of the spin density's size, which is 0.53 μB per atom, changes by −4.59% when squeezed and by +4.62% when stretched, so d ln m/d ln V is 2.30."]}, "run_times": {"this_property": ["r²SCAN relaxation in a fixed cell, 5 runs (10 atoms, 576 k-points, spin-polarised): from 21 s (1 step) to 38 s (3 steps) on 16 vCPUs (AMD EPYC), summing to 2.3 min."]}}